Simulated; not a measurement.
{"formula": "EuIn2As2", "space_group": "P6_3/mmc", "property": "a calculation that gave no result", "of": "relaxed structure and ground state", "method": {"name": "vdW-DF-cx", "program": "VASP 6.6.1", "in_general": "The crystal is relaxed with density functional theory in VASP, a plane-wave PAW code, using vdW-DF-cx, a nonlocal van der Waals functional, with spin. DFT starts from a learned potential's guess (PET-MAD or PET-OMat) where that lies near the starting structure, and from the starting structure too where the guess goes far. A few collinear magnetic orders are tried wherever a moment survives, and the relaxation keeps the starting symmetry unless such an order lowers it. All this is at 0 K, for perfectly ordered crystals, without zero-point energy, spin–orbit coupling or a Hubbard U. VASP gives the energies, forces and stresses, and our own optimiser moves the atoms and the cell, with the stress corrected for the finite cutoff."}, "notes": ["Its times may leave out other runs that it had begun."], "structure": {"relaxed_in": null, "starting_structure": "a measured one from the Crystallography Open Database", "before_relaxation": {"space_group": "P6_3/mmc", "cell": {"a": 4.207, "c": 17.889}, "sites": [["Eu", "2a", 0, 0, 0], ["In", "4f", "1/3", "2/3", 0.1727], ["As", "4f", "1/3", "2/3", 0.6075]]}}, "notes_on_the_results": {"notes": ["The electrons did not reach self-consistency."]}, "run_times": {"this_calculation": ["VASP, vdW-DF-cx single point, 6 runs (10 atoms, spin-polarised): from 1.8 min (25 k-points, light settings) to 11 min (400 k-points) on 16 vCPUs, summing to 34 min.", "VASP, vdW-DF-cx single point, 7 runs (spin-polarised): from 8.9 min (20 atoms, 64 k-points, light settings) to 2.3 h (40 atoms, 32 k-points, light settings) on 32 vCPUs, summing to 5.5 h.", "The learned potential PET-OMat, finite-difference Hessian to precondition DFT's relaxation (10 atoms): 10 s on 4 vCPUs (Intel Xeon).", "VASP, vdW-DF-cx relaxation (10 atoms, 98 k-points, spin-polarised, 5 steps): 20 min on 16 vCPUs (Intel Xeon).", "VASP, vdW-DF-cx single point with band energies, with its SCF unconverged, 2 runs (10 atoms, 400 k-points, spin-polarised): 20 to 64 min each on 16 vCPUs.", "VASP, check of an input that wasn't run, unfinished: 1 s on 16 vCPUs (Intel Xeon).", "Together these used 212 vCPU-hours."]}}